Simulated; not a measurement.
{"formula": "NaLi4Cu3F12", "space_group": "Im-3", "property": "optical response and colour of a metal", "method": {"name": "r²SCAN", "program": "dft", "known_error": "In our tests on 21 metals, its reflectance near 633 nm missed the measured one by 4 percentage points in the median, but by 19 to 28 in copper, TiN and AuAl₂, and in an earlier test by 38 in VN."}, "notes": ["The spectrum is that of independent particles, without local fields or spin–orbit coupling. The free electrons' damping isn't calculated, but taken as 0.1 eV. The transitions between bands are smeared by 0.1 eV, and their lifetimes, which would smooth peaks and dips, are left out.", "A reflectance is a flat surface's at normal incidence, and the colour is that of its mirror reflection in daylight. They and ε are means over polarisations. The film is free-standing and has that mean ε, and the sunlight is AM1.5G. The sphere is far smaller than the wavelength, and a value for a range is a mean over photon energy.", "These are the figures of the magnetic order that is given, and can change much with that order. The plasma energy and colour can be far off if the moments are false.", "The lowest plasmon is taken as the first energy at which ε₁ rises through zero with an ε₂ under 2, or under 5 if that zero is sharp.", "The remaining notes are on the crystal's structure and ground state.", "Without a U, r²SCAN can turn an insulating oxide or halide with moments into a metal.", "r²SCAN can give a metal moments that are too large, or that the real one lacks, and can choose the wrong order."], "caution": "The crystal's structure or ground state is in some doubt; see the notes after the results.", "structure": {"cell": {"a": 7.352}, "sites": [["Na", "2a", 0, 0, 0], ["Li", "8c", 0.25, 0.25, 0.25], ["Cu", "6b", 0, 0.5, 0.5], ["F", "24g", 0, 0.1723, 0.3172]], "relaxed_in": "r²SCAN", "starting_structure": "a calculated one from the Alexandria database"}, "values": {"unscreened_plasma_energy_of_free_electrons_eV": 0.15, "lowest_plasmon_eV": null, "interband_onset_eV": 2.64, "reflectance_percent": {"450 nm": 7, "550 nm": 10, "633 nm": 8, "650 nm": 8}, "permittivity_at_633_nm": {"ε1": 3.2, "ε2": 0.04}, "interband_ε2": {"0.5 eV": 0.0, "0.75 eV": 0.0, "1 eV": 0.33, "1.25 eV": 0.2, "1.5 eV": 0.21, "2 eV": 0.06, "3 eV": 0.22, "5 eV": 2.4}, "colour_CIELAB": {"L*": 36, "a*": -4, "b*": 3, "C*": 5}, "sunlight_absorbed_by_an_opaque_piece_percent": 92, "daylight_through_a_10_nm_film_percent": 94, "absorption_of_a_small_sphere_in_water_um2_per_um3": {"400 to 700 nm": 2.8, "700 to 1350 nm": 0.71}, "mean_interband_ε2_from_800_to_2500_nm": 0.15}, "ground_state": {"method": "r²SCAN", "program": "dft", "energy_above_hull_meV_per_atom": 27, "magnetic_order": "ferromagnetic", "kind_of_order_is_decided_in_this_method": false}, "notes_on_the_results": {"notes": ["The mean ε₁ doesn't rise through zero between 0.1 and 24 eV, so it has no plasmon there.", "Up to 8 eV, the mean ε₂ of the transitions between bands has local peaks of 0.36 at 1.1 eV, 1.1 at 2.7 eV, 2.2 at 4.3 eV and 2.3 at 5.0 eV. It first reaches 1 at 2.64 eV.", "Between 0.5 and 5 eV, a small sphere of it in water absorbs with its most prominent peak at 4.36 eV, where its cross-section for each volume is 29 μm² per μm³ and ε is 1.8 + 2.0i. The sphere's plasmon needs ε₁ near −3.5 and a small ε₂.", "The remaining notes are on the crystal's structure and ground state.", "The magnetic order is undecided, since the lowest states are too close to rank with confidence.", "The ground state's Fermi level lies less than 0.1 eV above a gap of about 0.5 eV, with 2 electrons between them for every 20 atoms, and less than 0.1 eV below a gap of about 1.7 eV, with 1 hole between them for every 20 atoms. A functional without exact exchange, or a high symmetry, can spread out a carrier that the real crystal traps."]}, "run_times": {"this_property": ["r²SCAN single point with independent-particle optics (20 atoms, 8×8×8 k-mesh, 151 bands, k·p interpolation between the k-points, spin-polarised): 53 s on 16 vCPUs (Intel Xeon)."]}}